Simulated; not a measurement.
{"formula": "B4C", "space_group": "R-3m", "property": "point defect", "of": {"defect": "Si on C's site", "site": ["C", "3a", 0, 0, 0]}, "method": {"name": "DD-RSH-CAM supercell at one k-point, with the atoms held where r²SCAN left them after a search in PBEsol, and corrected for its size", "program": "VASP 6.6.1, with our DFT code for the band gap and the permittivities, and pydefect 0.10.1 for the correction", "known_error": "This sort of defect wasn't checked systematically, but donors' levels deeper than 0.1 eV were 0.4 eV from measured ones on average, and anion vacancies' 0.2 eV."}, "notes": ["An electron that might trap itself beside it wasn't sought. Only the nearest neighbours are listed, so longer bonds may be left out.", "The remaining notes are on the crystal's structure and ground state.", "A real form can lie above another if it is made at high pressure or temperature. DFT can also misrank two forms, as r²SCAN puts rutile above anatase, and hcp Co above bcc.", "The gap in r²SCAN is typically 20 to 30% too narrow, by our tests."], "caution": "Some of these results are doubtful; see the notes after them.", "structure": {"cell": {"a": 5.632, "c": 12.076}, "sites": [["B", "18h", 0.1079, 0.8921, 0.3861], ["B", "18h", 0.166, 0.834, 0.1404], ["C", "3a", 0, 0, 0], ["C", "6c", 0, 0, 0.1098]], "relaxed_in": "r²SCAN", "starting_structure": "a calculated one from the Alexandria database"}, "values": {"host_band_gap_eV": 2.67, "stable_charges": [2, 1, 0], "transition_levels": [{"charges": "+2/+1", "above_valence_band_eV": 0.06, "below_conduction_band_eV": 2.61}, {"charges": "+1/0", "above_valence_band_eV": 0.75, "below_conduction_band_eV": 1.91}]}, "ground_state": {"method": "r²SCAN", "program": "our DFT code", "energy_above_hull_meV_per_atom": 78, "magnetic_order": "none"}, "notes_on_the_results": {"notes": ["Charges from +2 to −2 were calculated, in a supercell of 120 atoms whose images lie 10.3 Å apart. There, at one mean-value k-point, away from Γ, VASP relaxed 16 defect structures with PBEsol, and then, with r²SCAN, the best at each charge that the defect held. A relaxation stops, often at its first step in the second functional, once it is predicted to gain under 4 meV more in the first or 8 meV in the second, and that gain is counted. One that runs out of steps may have up to 50 meV left. The size correction (after Kumagai and Oba) uses a static permittivity of 7.9 to 10.4 by axis. Of two sites it is on the one that is lowest at a charge of 0, by 3.89 eV in PBEsol. Its other charges were started only there, and on another site its levels may differ.", "VASP then ran DD-RSH-CAM on three of the defect's structures and on the perfect cell, with the atoms held. Those are the states that were stable in r²SCAN or might become so, and the hybrid hasn't tested any other charge. The valence-band top is the perfect cell's highest level, moved by r²SCAN's step from its k-point to the true top, and the gap of 2.7 eV is DD-RSH-CAM's by our DFT code. DD-RSH-CAM's share of exact exchange falls from 100% at short range to 13% at long range, which is the inverse of the crystal's electronic permittivity, and is half way between at 0.3 Å.", "As the Fermi level rises through the gap, the defect's charge goes from +2 to +1, then 0. (+2/+1) lies 0.06 eV above the valence-band top and 2.61 eV below the conduction-band bottom. (+1/0) lies 0.75 eV above the valence-band top and 1.91 eV below the conduction-band bottom. No negative state was found to be stable in the gap.", "Counting from the valence-band top, the study from r²SCAN's energies, in HSE06's gap of 2.5 eV, has (+2/+1) at 0.22 eV; (+1/0) at 0.90 eV. That puts (+2/+1) 2.30 eV and (+1/0) 1.63 eV below HSE06's conduction-band bottom. Not all of that study's levels are settled.", "At a charge of 0, it has 2 C at 1.74 Å and 1 B at 2.10 Å, where C had 2 C at 1.33 Å, and lies 0.8 Å off the site. At a charge of +1, with one unpaired electron and 49% of the atoms' spin on two C, it has 2 C at 1.80 Å and 3 B at 2.06 to 2.13 Å, where C had 2 C at 1.33 Å, and lies 0.9 Å off the site. At a charge of +2, it has 2 C at 1.83 to 1.86 Å and 7 B at 2.04 to 2.23 Å, where C had 2 C at 1.33 Å and 2 B at 2.34 Å, and lies 1.0 Å off the site.", "That near the valence-band top, and at so high a charge, (+2/+1) may not lie in the gap at all, given the error of the correction for the cell's size.", "The remaining notes are on the crystal's structure and ground state.", "The crystal lies 78 meV per atom above another structure of this formula, one from the Materials Project in space group Cm."]}, "run_times": {"this_property": ["Our DFT code, r²SCAN DFPT permittivity and Born charges with their ground state (15 atoms, 175 k-points, further k-points of its own for the field's response): 9 s on 16 vCPUs (AMD EPYC).", "Our DFT code, RPA@r²SCAN dielectric matrix at one q-point with its ground state (15 atoms, 4 k-points, 993 empty bands, 150 eV screening cutoff): 6 s on 16 vCPUs (AMD EPYC).", "Our DFT code, DD-RSH-CAM single point (15 atoms, 80 k-points): 11 s on 16 vCPUs (AMD EPYC).", "Our DFT code, DD-RSH-CAM's screened stand-in single point with band energies (15 atoms, 80 k-points, bands at 5 k-points): 40 s on 16 vCPUs (AMD EPYC).", "Our DFT code, r²SCAN single point (15 atoms, 80 k-points): 3 s on 4 vCPUs (AMD EPYC).", "Our DFT code, HSE06 single point with band energies (15 atoms, 80 k-points, bands at 5 k-points): 31 s on 16 vCPUs (AMD EPYC).", "Our DFT code, r²SCAN single point with band energies (15 atoms, 175 k-points, bands at 4 k-points): 7 s on 4 vCPUs (AMD EPYC).", "Our DFT code, r²SCAN DFPT Γ-point phonons, permittivity and Born charges with their ground state (15 atoms, 175 k-points, further k-points of its own for the field's response): 18 s on 16 vCPUs (AMD EPYC).", "pydefect, finite-size charge corrections, 17 runs: 2 to 3 s each on 4 vCPUs (AMD EPYC), summing to 36 s.", "Its runs, timed or not, include those on the perfect crystal, and the semilocal search for the defect's structures."]}}